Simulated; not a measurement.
{"formula": "Au2InSn", "space_group": "Pmmn", "property": "optical response and colour of a metal", "method": {"name": "r²SCAN", "program": "dft", "known_error": "In our tests on 21 metals, its reflectance near 633 nm missed the measured one by 4 percentage points in the median, but by 19 to 28 in copper, TiN and AuAl₂, and in an earlier test by 38 in VN."}, "notes": ["The spectrum is that of independent particles, without local fields or spin–orbit coupling. The free electrons' damping isn't calculated, but taken as 0.1 eV. The transitions between bands are smeared by 0.1 eV, and their lifetimes, which would smooth peaks and dips, are left out.", "A reflectance is a flat surface's at normal incidence, and the colour is that of its mirror reflection in daylight. They and ε are means over polarisations. The film is free-standing and has that mean ε, and the sunlight is AM1.5G. The sphere is far smaller than the wavelength, and a value for a range is a mean over photon energy.", "r²SCAN puts the filled d bands of Au too high, so any transitions from them begin too low, in a true metal by some tenths of an eV.", "The lowest plasmon is taken as the first energy at which ε₁ rises through zero with an ε₂ under 2, or under 5 if that zero is sharp. The strongest peak of energy loss can lie far higher. Over 8 eV ε₁ often grazes zero, so the plasmon can be many eV wide, and another zero could have counted. Its energy hasn't been tested against measurement."], "structure": {"origin_choice": 2, "cell": {"a": 4.337, "b": 5.628, "c": 7.375}, "sites": [["Au", "4e", 0.25, 0.5017, 0.2493], ["In", "2a", 0.25, 0.25, 0.584], ["Sn", "2b", 0.25, 0.75, 0.9104]], "relaxed_in": "r²SCAN", "starting_structure": "a calculated one from the Alexandria database"}, "values": {"unscreened_plasma_energy_of_free_electrons_eV": 6.36, "least_unscreened_plasma_energy_over_polarisations_eV": 5.83, "polarisation_of_plasmon_and_onset": "along a", "lowest_plasmon_eV": 10.01, "interband_onset_eV": null, "reflectance_percent": {"450 nm": 76, "550 nm": 78, "633 nm": 77, "650 nm": 76}, "permittivity_at_633_nm": {"ε1": -23, "ε2": 27}, "interband_ε2": {"0.5 eV": 89, "0.75 eV": 55, "1 eV": 47, "1.25 eV": 45, "1.5 eV": 42, "2 eV": 25, "3 eV": 7.9, "5 eV": 3.5}, "plasmonic_quality_−ε1/ε2_at_633_nm": 0.88, "colour_CIELAB": {"L*": 91, "a*": -1, "b*": 2, "C*": 2}, "sunlight_absorbed_by_an_opaque_piece_percent": 23, "daylight_through_a_10_nm_film_percent": 17, "width_of_hyperbolic_range_eV": 0.0, "absorption_of_a_small_sphere_in_water_um2_per_um3": {"400 to 700 nm": 10, "700 to 1350 nm": 2.7}, "mean_interband_ε2_from_800_to_2500_nm": 51}, "ground_state": {"method": "r²SCAN", "program": "dft", "energy_above_hull_meV_per_atom": 0, "magnetic_order": "none"}, "notes_on_the_results": {"notes": ["The free electrons' plasma energy is 6.36 eV (6.9 along a, 5.8 along b and 6.3 along c). The plasmon is given for light polarised along a, where the crystal conducts best. With the transitions between bands, the lowest plasmon lies at 10.01 eV, where that polarisation's ε₁ rises through zero and ε₂, with the free electrons' part, is 1.7.", "Up to 8 eV, the mean ε₂ of the transitions between bands has a local peak of 4.4 at 5.6 eV. For light polarised along a, the ε₂ of the transitions between bands is already over 1 at 0.3 eV, the lowest energy that is looked at, so no onset is given. A clear window, in which it stays under 1 just above the plasmon, is looked for only where the plasmon lies under 5 eV.", "At 633 nm, depending on the polarisation, it reflects 78% along a, 71% along b and 81% along c, a contrast of 10 points.", "Between 0.5 and 5 eV, a small sphere of it in water absorbs with its most prominent peak at 4.48 eV, where its cross-section for each volume is 146 μm² per μm³ and ε is −3.3 + 2.7i for the polarisation that absorbs most. The sphere's plasmon needs ε₁ near −3.5 and a small ε₂.", "The remaining notes are on the crystal's structure and ground state.", "The crystal's relaxation began in space group P2_1/m with 8 atoms in the primitive cell, and ended within 0.03 Å of the higher symmetry of space group Pmmn."]}, "run_times": {"this_property": ["r²SCAN single point with independent-particle optics (8 atoms, 336 k-points, 168-point k-mesh for the optics, 119 bands, k·p interpolation between the k-points): 1.8 min on 4 vCPUs (AMD EPYC)."]}}